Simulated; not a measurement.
{"fragment": "N", "formula": "N", "covered_by": "N(CH3)2*, 5 in the cell, or 4.5 a nm²", "face": "Mo(110)", "about": "Part of a network of reactions for the thermal atomic layer deposition of Mo on itself. The slab was cut from the crystal at rev-vdW-DF2's lattice (a = 3.149 Å), and is 6.7 Å thick, with its lowest 50% of atoms held. In rev-vdW-DF2's tests of this slab with Cl, CO and an adatom, a finer k-mesh than the energies' moved an energy of adsorption by up to 0.03 eV (1.5%), a wider cell (where the site was the same) by 0.02 eV (0.8%), and more held layers by 0.02 eV (0.9%), where the percentages are of those energies' mean size. ", "method": "Plane-wave PAW DFT in our DFT code. rev-vdW-DF2 made the structures and vibrations, from starts that learned potentials proposed, and r²SCAN+rVV10, optB88-vdW and RPBE are single points on those structures. optB88-vdW is close kin to rev-vdW-DF2, so their agreement shows little. RPBE has no dispersion, so it binds large fragments too weakly, to the slab and to each other. A star marks what is adsorbed. Energies are electronic, with no zero-point energy unless they say so. PET-MAD ran with D3 dispersion. The slab is Mo64, with its lowest 32 atoms held, in a cell of 1.12 nm² by 22.5 Å, with a dipole correction. Its k-mesh is 2×2 shifted for structures and 3×3 for energies, which are extrapolated from a Gaussian smearing of 0.2 eV. Each energy had a search for lower electronic states. rev-vdW-DF2's also tested for a magnet, and the other methods have spin only where it found one. In a bond or a structure the slab's atoms are marked (s) and the layer's (l), and z is from the slab's highest atom under the layer alone. Atoms count as bonded within 1.22 times the sum of their covalent radii plus 0.1 Å, and hollows of different stacking aren't told apart. Wavenumbers are with the slab held still, so by the reduced mass the stretch of a bond to one of its atoms is too low, by up to about half where that atom is much the lighter. The layer is held still too, so the stretch of a heavy atom's bond to one of its light atoms can be several times too low. The layer's copies are spectators, and whatever the equation names is added to them. Every structure has that same count, which stay whole on the slab but are arranged anew, and its energy is taken against the layer alone, as its own search arranged it, which needn't be the lowest way. What is added can squeeze the spectators into the rest of a small cell, which can cost more than on a wide face at this coverage. Only a metal atom that is added, bare or in a complex, may bond to spectators, and not if one of its ligands is their like. Any other bond to one counts as another species, and so as another step. Whether such a layer would form, or last at a process's temperature, isn't tested here.", "the_layer_alone_in_rev-vdW-DF2": {"copies_by_their_bonds": {"N to 2 Mo": 3, "H to 1 Mo; N to 2 Mo": 2}}, "known_errors": ["Against 9 binding energies of H, O and small molecules on Ru, Rh and Ir, derived from measurements, the mean absolute error was 0.33 eV (29% of the mean size) in rev-vdW-DF2, 0.49 (43%) in r²SCAN+rVV10, 0.33 (29%) in optB88-vdW and 0.29 (25%) in RPBE. In rev-vdW-DF2, all of them were too strong. RPBE's error is mostly that of NH₃ and two alkanes, which it binds too weakly or not at all. In rev-vdW-DF2, 7 differences between them of over 0.2 eV (0.61 on average) were 25% off, and 100% had the right sign. So rev-vdW-DF2 missed our pass mark (0.2 eV and 25%, with differences under 50% off and 85% right in sign). Trends between faces are barely tested. No measured case had a halogen, a precursor or a large ligand, or was on Mo or a compound.", "That check is of clean faces. Among spectators only two values were checked, water's binding among O on Ru and CO's barrier to burning among O on Rh (with 0.44 of a layer, against the measured 0.5), and the mean absolute error was 0.18 eV (20% of the mean size) in rev-vdW-DF2, 0.33 (37%) in r²SCAN+rVV10, 0.18 (21%) in optB88-vdW and 0.27 (30%) in RPBE. These are too few for a pass.", "A lower arrangement may exist. A fragment that is no step's reactant has seldom had such a start.", "Of 161 random states and tops on covered faces, a search twice as long from another seed found one lower by over 0.1 eV for 29 (18%), by 1.12 eV at most, and only a higher one for 25. It found one for 1 of the 2 that had none.", "In 14 random cases with no spin in the narrower cells, VASP's r²SCAN+rVV10 gave the saddles' heights over their two ends within 0.008 eV of this program's on average (1.0% of their mean size), and 0.04 eV at worst."], "search": "The learned potential PET-MAD relaxed 72 starts, and then 32 changes to the lowest. Some were set aside, as a spectator broke up (15 starts); it bonded to a spectator (3 starts). Another learned potential relaxed the lowest again. DFT relaxed 4 of the proposed structures.", "reaction": "NH3(g) → N* + 1.5 H2(g)", "its_energy_eV": {"covered": {"rev-vdW-DF2": -0.93, "r²SCAN+rVV10": -0.96, "optB88-vdW": -1.0, "RPBE": -0.45, "range": "0.55 eV, 66% of their mean size (0.07 eV without RPBE)", "signs": "agree"}, "clean": {"rev-vdW-DF2": -0.95, "r²SCAN+rVV10": -0.95, "optB88-vdW": -1.01, "RPBE": -0.59}}, "rise_from_the_clean_face_eV": {"rev-vdW-DF2": 0.01, "r²SCAN+rVV10": -0.01, "optB88-vdW": 0.01, "RPBE": 0.14, "range": "0.15 eV, of values near zero (0.02 eV without RPBE)", "signs": "too near zero to tell"}, "in_rev-vdW-DF2": {"bonded": "N to 3 Mo", "bonded_on_the_clean_face": "N to 3 Mo", "bonds_to_the_slab_Å": {"N1–Mo(s)": [1.96, 1.98, 2.06]}, "bader_charge_e": -1.22, "work_function_eV": {"the_layer_alone": 3.08, "with_it": 3.16}, "wavenumbers_cm-1": "345 450 559", "to_the_nearest_spectators_Å": ["N1–H(l) 2.48", "N1–H(l) 2.53", "N1–H(l) 2.75"], "structure_Å": "N1 0.00 0.00 0.83; Mo(s) -1.34 -0.93 -0.29; Mo(s) 0.37 1.55 -0.31; Mo(s) 1.45 -1.03 -0.20; H(l) -1.81 1.51 1.62; H(l) -1.45 -1.81 1.85; H(l) 1.02 2.19 2.14"}, "run_times": ["a search for a fragment's layers with the learned potential PET-MAD (136 atoms): 2,316 s on 16 vCPUs (AMD EPYC).", "anneals by molecular dynamics, and relaxations with a learned potential, and not DFT (109 atoms): 113 s on one shared H100.", "relaxations with a learned potential, and not DFT, 2 runs (109 to 110 atoms): 2 s each on one shared H100.", "rev-vdW-DF2 relaxation of a slab in our DFT code, 9 runs (109 to 110 atoms): 74 to 183 s each on 16 vCPUs (AMD EPYC, Intel Xeon).", "rev-vdW-DF2 single point on a slab in our DFT code, with a search for lower electronic states, 5 runs (109 to 110 atoms): 26 to 667 s each on 16 vCPUs (AMD EPYC, Intel Xeon).", "a search for a fragment's poses with the learned potential PET-MAD (65 atoms): 31 s on 16 vCPUs (AMD EPYC).", "a search for a fragment's poses among spectators with the learned potential PET-MAD (110 atoms): 677 s on 16 vCPUs (Intel Xeon).", "r²SCAN+rVV10 single point on a slab in our DFT code, with a search for lower electronic states, 2 runs (109 to 110 atoms): 159 to 398 s each on 16 vCPUs (AMD EPYC, Intel Xeon).", "optB88-vdW single point on a slab in our DFT code, with a search for lower electronic states, 2 runs (109 to 110 atoms): 46 to 162 s each on 16 vCPUs (AMD EPYC, Intel Xeon).", "RPBE single point on a slab in our DFT code, with a search for lower electronic states, 2 runs (109 to 110 atoms): 58 to 62 s each on 16 vCPUs (AMD EPYC).", "rev-vdW-DF2 force constants of an adsorbate by finite differences in our DFT code (110 atoms): 168 s on 16 vCPUs (Intel Xeon)."]}